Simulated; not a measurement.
{"film": "amorphous Ga–Zn oxide (Ga:Zn = 5:1)", "defect": "one added H", "method": "Plane-wave PAW DFT in VASP 6.6.1, with the potentials In_d, Ga_d_GW, Zn, O and H, at 450 eV, in a periodic amorphous cell of about 72 metal atoms, made self-consistent at the one k-point (¼, ¼, ¼). Each run begins with a rough one in PBEsol, which in a charged cell gives a BRMIX warning, as it starts from neutral atoms. Every run is a single point at a structure that r²SCAN relaxed in our DFT code, in a cell that a learned potential had quenched. A defect's structure is a minimum from a search about one site. It needn't be the lowest there, nor its charge the stable one. The cell has one defect for about 100 O, and a uniform background cancels any charge. Its O are matched to the perfect film's by the least movement, which also names any vacant site, and a distance from the defect is from the nearest of that site and its H. r²SCAN and LAK are meta-GGAs, and HSE06 is a screened hybrid. A shift is a core electron's binding energy, as XPS sees it, less its element's mean in the perfect cell. An initial-state shift has no hole, and is that of the depth of r²SCAN's 1s level, for the metals too. A shift with the hole comes from the cost in total energy of taking an electron from one atom's O 1s, In 3d, Ga 2p or Zn 2p shell and out of the cell, while the valence electrons relax, without spin, and the atoms and the other core electrons are held. That cost less the 1s level's depth is set against its mean over eight O, or two atoms of that metal, drawn at random from the perfect cell, and the difference is added to the initial-state shift. A defect's cell is aligned with the perfect one on the levels of the half of the atoms that lie furthest from the defect. The atoms described are any hydroxyl's O, the nearest metal to any H on metal and, where electrons are trapped, the nearby metal or pair of metals whose spheres gain most s electrons in r²SCAN. Beside an H, those must also match the metals that hold the electrons in our DFT code. If that leaves no O or no metal, the most changed one is added, which is that within 4 Å whose 1s level the defect moves most, up or down. In, Ga and Zn count as bonded to O within 2.65, 2.35 and 2.5 Å, and to H within 2.45, 2.2 and 2.25, and H to O within 1.3.", "film's_making": "The film is modelled by 8 cubic, periodic and stoichiometric cells of 174 atoms, with no surface and no hydrogen of their own. A learned potential cooled each from a melt, at 10 K/ps from 1,900 to 700 K, at no pressure. r²SCAN relaxed the cells to zero pressure, though a cube keeps a shear stress of about 1 GPa, and aged them: it put a vacancy (neutral, and +2) or a proton at each O, or a hydride beside each metal atom, relaxed, undid that and relaxed again, and kept any form that was over 0.04 eV lower with no O–O or metal–metal bond. A wider search can still find lower ones. A sputtered or ALD film isn't made so, and its structure may differ.", "known_errors": "An initial-state shift can have the wrong sign beside a defect: in our first 450 or so defects, r²SCAN's hole added 0.4 to 1.0 eV at a hydroxyl, and took 0.3 to 1.0 eV from a metal with trapped electrons, 0.2 ± 0.1 from a hydride's metal and 0.1 ± 0.2 from an O beside a vacancy. Beside a charged defect that was alone, with no free carriers, the shifts would be roughly 0.2 eV higher for each positive charge and lower for each negative one, which can be 100% of them, and that isn't added. The few drawn atoms leave the zero of the shifts with a hole unsure by about 0.04 eV, or 8% of a shift of 0.5 eV. In five defects' cells, a cutoff of 600 eV or four k-points moved r²SCAN's shifts by at most 0.01 eV, or 2% of their mean size. Between gases, such shifts were within about 5% of those of PySCF with all electrons, though each metal had only two or three gases. No larger cell was tried, and no second code has repeated a film.", "lab_check": "Against hydroxyls' measured O 1s shifts in eight crystalline hydroxides and oxyhydroxides, r²SCAN's were 14% (0.16 eV) off on average, mostly too small, which passes our bar of 25%. LAK's and HSE06's were 12% off. In amorphous InGaZnO₄, ZnGa₂O₄ and ZnAl₂O₄, seven separations of O 1s from a metal's line, less the same in that metal's own oxide, were 92% (0.23 eV) off in r²SCAN, which misses that bar, though the sources themselves scatter by 0.1 to 0.3 eV. The shifts of metal–metal bonds in GaSe and InSe had the right sign and were 33% too small, but are too few for a test. No shift at a vacancy or a hydride was checked.", "series": "XPS shifts: added H atoms in amorphous Ga–Zn oxide (Ga:Zn = 5:1)", "cell": {"name": "cell 1, site 151", "atoms_with_no_defect": "Ga60 Zn12 O102", "side_Å": 12.77, "film's_density_g/cm³": 5.2}, "charge": "−1", "hydrogen_is": "H on metal", "atoms_within_4_Å_of_the_defect_or_described_below,_by_their_numbers_in_this_cell,_xyz_in_Å": "H 174: 0.00 0.00 0.00; Ga 48: 0.17 -0.07 -1.55; Ga 57: -0.78 2.42 -0.09; O 87: -0.97 1.52 -1.80; O 158: 0.09 -1.97 -1.67; O 155: 1.04 2.40 0.03; O 121: 0.81 -2.32 1.11; O 93: -1.98 1.63 0.96; O 89: 0.75 0.18 2.65; Ga 35: 1.58 1.61 1.61; O 151: 1.94 0.34 -2.11; O 168: 2.72 0.17 1.06; Ga 4: 1.90 -1.16 2.02; Ga 54: 0.82 -3.17 -0.52; Zn 62: 3.41 0.23 -0.76; Zn 69: 2.01 2.41 -1.69; O 171: -3.44 -0.93 0.31; Ga 18: -3.47 0.92 0.31; O 120: -0.05 2.69 2.43; O 88: 0.01 -0.48 -3.59; Zn 60: -0.58 -2.74 2.40; Ga 8: -0.45 1.23 3.50", "about_this_form": ["This form came from a search for H on metal, which usually isn't the lowest at this charge: in r²SCAN a hydroxyl beside a metal–metal bond is often lower."], "atoms": [{"line": "O 1s of atom 158", "is": "the most changed O within 4 Å", "neighbours_(and_how_many_O_each_metal_has)": "Ga at 1.82 Å (4 O), Ga at 1.84 Å (5 O), Ga at 1.90 Å (4 O)", "from_the_defect_Å": 2.58, "in_the_perfect_film": "Ga at 1.86 Å (4 O), Ga at 1.87 Å (5 O), Ga at 1.93 Å (5 O)", "moved_from_there_Å": 0.41, "initial-state_shift_in_r²SCAN_eV": -0.65, "of_which_the_change_from_the_perfect_film_eV": -0.64, "shift_with_the_hole_eV": {"r²SCAN": -0.49, "LAK": -0.52, "HSE06": -0.5}}, {"line": "Ga 2p of atom 48", "is": "the nearest metal to an H on metal", "neighbours": "O at 1.90, 1.90, 1.97 and 2.09 Å; H at 1.56 Å; nearest metal Ga at 2.92 Å", "from_the_defect_Å": 1.56, "in_the_perfect_film": "O at 1.83, 1.87, 1.90, 2.00 and 2.18 Å; nearest metal Zn at 2.88 Å", "moved_from_there_Å": 0.28, "initial-state_shift_in_r²SCAN_eV": -0.53, "of_which_the_change_from_the_perfect_film_eV": -0.72, "shift_with_the_hole_eV": {"r²SCAN": -0.66, "LAK": -0.66, "HSE06": -0.7}}], "other_atoms_within_4_Å": {"columns": "the atom (and its neighbours), its distance from the defect in Å, its initial-state shift in r²SCAN, and the change in that from the perfect film, in eV", "rows": ["Ga 57 (4 O, was 5 O) 2.55 -0.57 -0.17", "O 87 (Ga3) 2.55 -0.14 0.08", "O 155 (Ga2Zn, was Ga3Zn) 2.62 -0.47 -0.57", "O 121 (Ga2Zn) 2.70 -0.40 0.07", "O 93 (Ga2) 2.74 -1.10 -0.03", "O 89 (Ga3) 2.76 -0.32 0.15", "Ga 35 (5 O) 2.77 -0.56 -0.18", "O 151 (Ga2Zn2) 2.88 -0.23 -0.32", "O 168 (Ga2Zn) 2.93 -0.83 0.07", "Ga 4 (4 O, was 5 O) 3.00 -0.10 0.14", "Ga 54 (4 O) 3.31 -0.54 -0.16", "Zn 62 (4 O) 3.50 -0.60 -0.30", "Zn 69 (5 O) 3.57 -0.69 -0.64", "O 171 (Ga2Zn) 3.58 0.53 0.15", "Ga 18 (4 O) 3.60 -0.24 0.03", "O 120 (Ga3) 3.62 -0.52 -0.32", "O 88 (Ga4) 3.63 -0.48 -0.30", "Zn 60 (4 O) 3.69 -0.27 -0.20", "Ga 8 (4 O) 3.74 -0.07 -0.05"]}, "initial-state_shifts_in_r²SCAN_of_the_cell's_102_O": {"mean_change_from_the_perfect_film_of_the_11_within_4_Å_eV": -0.15, "greatest_eV": {"here": 0.91, "at_the_same_sites_in_the_perfect_film": 0.94}, "number_over_+0.8_eV": {"here": 2, "at_the_same_sites_in_the_perfect_film": 3}}, "rough_addition_to_the_shifts_beside_the_defect_if_it_were_alone,_with_no_background_or_free_carriers,_as_a_point_charge_in_the_film's_calculated_static_permittivity_eV": -0.24, "mean_seconds_for_one_hole_on_16_vCPUs,_with_the_last_two_starting_from_r²SCAN's_orbitals": {"the start in PBEsol": 282, "r²SCAN": 376, "LAK": 358, "HSE06": 3432}, "run_times": ["r²SCAN ground state, with core levels and field gradients, in VASP, 2 runs (174 to 175 atoms): 551 to 626 s each on 16 vCPUs (AMD EPYC, Intel Xeon).", "single points with a core hole in r²SCAN, then LAK, then HSE06, in VASP, 2 runs (175 atoms): 3,860 to 5,038 s each on 16 vCPUs (AMD EPYC).", "LAK ground state, with core levels and field gradients, in VASP (175 atoms): 762 s on 16 vCPUs (AMD EPYC).", "HSE06 ground state, with core levels and field gradients, in VASP (175 atoms): 3,702 s on 16 vCPUs (Intel Xeon)."]}